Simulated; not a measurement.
{"formula": "MnPtGeO6", "space_group": "P-31c", "property": "phonon spectrum", "method": {"name": "harmonic phonons by finite displacements in r²SCAN+U", "program": "The DFT code for the forces and phonopy 4.13 for the interpolation, with our own scripts for the force constants and sums", "known_error": "In our tests on crystals that r²SCAN makes magnetic metals, the highest optical frequency at Γ, without any longitudinal shift, was typically 4% from the measured one and at worst 19% (12 crystals), but it gave a stable ferromagnet (hcp Co) a large imaginary mode in two programs."}, "notes": ["The force constants are from frozen waves at 4 distinct wavevectors, on a superlattice that is at least 9 Å across.", "The electrons are smeared by 0.15 eV, which weakens any anomaly that comes from the Fermi surface.", "On a superlattice under 10 Å across the displacements may be off by 5% or more, since it has few of the long waves on which they rest.", "The sums over the modes are given whether or not the crystal survives to each temperature, and leave out anharmonicity, thermal expansion, the electrons' part and the spins' part.", "The k-points can move a metal's low modes far: in our tests a denser mesh raised one by half in one metal, and made a large imaginary one real in another.", "An instability that the Fermi surface causes between the calculated wavevectors could be missed, as could a weak one to a uniform strain.", "The Debye temperature is that of a Debye spectrum with the same mean frequency, and can lie far from the usual one, which rests on the sound waves.", "The dispersion's lines are in the reciprocal axes of the conventional cell, and run from Γ up to the wave that doubles the primitive cell. A point with * is interpolated, which is least sure for the lowest branches, and can make a real mode imaginary. On a superlattice under 10 Å across, a low mode with * can be off by half or more, as one was in our test of HfVGe.", "The values leave out spin–orbit coupling.", "The remaining notes are on the crystal's structure and ground state.", "In our tests on oxides, the gap in r²SCAN with a U missed measured ones by 0.5 eV on average, and was about as often too wide as too narrow.", "r²SCAN+U can choose the wrong magnetic order, or give one to a crystal that really has none."], "caution": "Some of these results are doubtful; see the notes after them.", "structure": {"cell": {"a": 4.908, "c": 8.363}, "sites": [["Mn", "2b", 0, 0, 0], ["Pt", "2c", "1/3", "2/3", 0.25], ["Ge", "2d", "2/3", "1/3", 0.25], ["O", "12i", 0.0167, 0.3438, 0.6247]], "relaxed_in": "r²SCAN+U (U = 1.7 eV on Mn)", "starting_structure": "a calculated one from the Alexandria database"}, "values": {"has_imaginary_modes": false, "highest_frequency_cm-1": 693, "optical_frequencies_at_gamma_cm-1": [129, 129, 138, 167, 193, 218, 218, 252, 252, 264, 288, 288, 307, 307, 308, 329, 335, 335, 346, 349, 349, 369, 369, 413, 414, 414, 454, 508, 517, 517, 519, 519, 553, 577, 577, 578, 594, 594, 615, 615, 617, 626, 626, 627, 629, 643, 643, 655, 655, 657, 690], "frequencies_at_zone_boundary_cm-1": {"A": [83, 83, 83, 83, 100, 100, 179, 179, 258, 258, 258, 258, 272, 272, 272, 272, 302, 302, 325, 325, 340, 340, 340, 340, 400, 400, 400, 400, 439, 439, 514, 514, 514, 514, 556, 556, 590, 590, 590, 590, 594, 594, 618, 618, 619, 619, 619, 619, 650, 650, 650, 650, 679, 679], "M": [120, 133, 134, 137, 151, 171, 176, 179, 193, 207, 249, 252, 254, 262, 277, 281, 285, 299, 307, 313, 314, 346, 354, 355, 367, 383, 388, 427, 433, 458, 508, 519, 524, 528, 548, 553, 560, 573, 575, 594, 599, 607, 613, 615, 622, 627, 628, 631, 647, 650, 653, 663, 680, 693], "L": [129, 129, 135, 135, 157, 157, 179, 179, 212, 212, 225, 225, 261, 261, 273, 273, 303, 303, 323, 323, 327, 327, 357, 357, 367, 367, 410, 410, 447, 447, 505, 505, 524, 524, 556, 556, 582, 582, 589, 589, 598, 598, 602, 602, 627, 627, 634, 634, 643, 643, 662, 662, 686, 686]}, "dispersion_cm-1": {"(ζ, 0, 0)": {"ζ = 0": [0, 0, 0, 129, 129, 138, 167, 193, 218, 218, 252, 252, 264, 288, 288, 307, 307, 308, 329, 335, 335, 346, 349, 349, 369, 369, 413, 414, 414, 454, 508, 517, 517, 519, 519, 553, 577, 577, 578, 594, 594, 615, 615, 617, 626, 626, 627, 629, 643, 643, 655, 655, 657, 690], "ζ = 1/4*": [79, 88, 131, 132, 133, 146, 168, 175, 228, 231, 240, 248, 253, 257, 264, 299, 306, 314, 315, 332, 332, 339, 345, 359, 372, 378, 395, 401, 445, 451, 509, 514, 523, 526, 532, 565, 568, 575, 584, 591, 594, 602, 611, 615, 617, 623, 630, 636, 642, 642, 658, 661, 678, 687], "ζ = 1/2": [120, 133, 134, 137, 151, 171, 176, 179, 193, 207, 249, 252, 254, 262, 277, 281, 285, 299, 307, 313, 314, 346, 354, 355, 367, 383, 388, 427, 433, 458, 508, 519, 524, 528, 548, 553, 560, 573, 575, 594, 599, 607, 613, 615, 622, 627, 628, 631, 647, 650, 653, 663, 680, 693]}, "(ζ, ζ, 0)": {"ζ = 0": [0, 0, 0, 129, 129, 138, 167, 193, 218, 218, 252, 252, 264, 288, 288, 307, 307, 308, 329, 335, 335, 346, 349, 349, 369, 369, 413, 414, 414, 454, 508, 517, 517, 519, 519, 553, 577, 577, 578, 594, 594, 615, 615, 617, 626, 626, 627, 629, 643, 643, 655, 655, 657, 690], "ζ = 1/3*": [132, 132, 137, 138, 160, 160, 182, 182, 218, 221, 221, 250, 263, 263, 270, 275, 281, 281, 316, 316, 319, 340, 340, 346, 381, 381, 412, 412, 426, 457, 503, 529, 529, 532, 550, 550, 558, 583, 583, 583, 595, 601, 601, 613, 613, 619, 638, 646, 646, 658, 658, 665, 686, 686], "ζ = 1/2": [120, 133, 134, 137, 151, 171, 176, 179, 193, 207, 249, 252, 254, 262, 277, 281, 285, 299, 307, 313, 314, 346, 354, 355, 367, 383, 388, 427, 433, 458, 508, 519, 524, 528, 548, 553, 560, 573, 575, 594, 599, 607, 613, 615, 622, 627, 628, 631, 647, 650, 653, 663, 680, 693]}, "(0, 0, ζ)": {"ζ = 0": [0, 0, 0, 129, 129, 138, 167, 193, 218, 218, 252, 252, 264, 288, 288, 307, 307, 308, 329, 335, 335, 346, 349, 349, 369, 369, 413, 414, 414, 454, 508, 517, 517, 519, 519, 553, 577, 577, 578, 594, 594, 615, 615, 617, 626, 626, 627, 629, 643, 643, 655, 655, 657, 690], "ζ = 1/4*": [44, 44, 54, 115, 115, 130, 174, 186, 232, 232, 256, 256, 277, 282, 282, 294, 294, 315, 328, 330, 334, 334, 345, 345, 383, 383, 411, 411, 424, 450, 514, 514, 518, 518, 526, 557, 582, 582, 584, 594, 594, 613, 617, 617, 618, 623, 623, 625, 645, 645, 654, 654, 665, 687], "ζ = 1/2": [83, 83, 83, 83, 100, 100, 179, 179, 258, 258, 258, 258, 272, 272, 272, 272, 302, 302, 325, 325, 340, 340, 340, 340, 400, 400, 400, 400, 439, 439, 514, 514, 514, 514, 556, 556, 590, 590, 590, 590, 594, 594, 618, 618, 619, 619, 619, 619, 650, 650, 650, 650, 679, 679]}}, "density_of_states": {"bin_width_cm-1": 40, "percent_of_modes": [0, 1, 2, 7, 5, 5, 8, 8, 8, 5, 3, 3, 4, 7, 10, 12, 8, 3]}, "mean_frequency_cm-1": 418, "mean_frequency_by_element_cm-1": {"Mn": 295, "Pt": 209, "Ge": 268, "O": 499}, "debye_temperature_of_the_mean_frequency_K": 802, "widest_gap_cm-1": 39, "branch_groups": [{"branches": 30, "range_cm-1": [0, 463], "kinetic_energy_percent": {"O": 44, "Mn": 19, "Ge": 19, "Pt": 18}}, {"branches": 24, "range_cm-1": [502, 693], "kinetic_energy_percent": {"O": 95}}], "zero_point_energy_meV_per_atom": 77.8, "vibrational_free_energy_meV_per_atom": {"50 K": 78, "100 K": 77, "200 K": 71, "298 K": 59, "600 K": -11, "1000 K": -159}, "vibrational_entropy_J_per_K_mol_atoms": {"50 K": 0.5, "100 K": 2.6, "200 K": 8.7, "298 K": 14.8, "600 K": 29.2, "1000 K": 41.2}, "isochoric_heat_capacity_J_per_K_mol_atoms": {"50 K": 1.4, "100 K": 5.3, "200 K": 12.9, "298 K": 17.6, "600 K": 22.7, "1000 K": 24.1}, "isochoric_specific_heat_at_298_K_J_per_g_K": 0.379, "mean_on_site_force_constant_N_per_m": {"Mn": 309, "Pt": 742, "Ge": 369, "O": 255}, "rms_displacement_along_one_axis_at_298_K_Å": {"Mn": 0.05, "Pt": 0.044, "Ge": 0.052, "O": 0.064}, "rms_displacement_along_one_axis_at_0_K_Å": {"Mn": 0.034, "Pt": 0.024, "Ge": 0.032, "O": 0.05}, "rms_displacement_by_axis_at_298_K_Å": {"Mn": {"c": 0.051, "perpendicular to c": 0.05}, "Pt": {"c": 0.049, "perpendicular to c": 0.042}, "Ge": {"c": 0.059, "perpendicular to c": 0.049}, "O": {"c": 0.068, "perpendicular to c": 0.063}}}, "ground_state": {"method": "r²SCAN+U", "program": "dft", "energy_above_hull_meV_per_atom": 117, "magnetic_order": "ferromagnetic", "kind_of_order_is_decided_in_this_method": false}, "notes_on_the_results": {"notes": ["The zone's boundary is listed only where a wave doubles the cell. The softest mode there has 52% of its kinetic energy on Pt, 21% on O and 17% on Ge, and moves the atoms mostly perpendicular to c.", "It's calculated as a metal, without LO–TO splitting, so if the real crystal has a gap, the top of each band of modes may be too low.", "The forces are those of its calculated ferromagnetic order at 0 K.", "The remaining notes are on the crystal's structure and ground state.", "The magnetic order is undecided, since the lowest states are too close to rank with confidence.", "The gap depends on the order: in r²SCAN+U and on the same k-points, another state, with opposed spins and no net moment, has a gap of 0.38 eV."]}, "run_times": {"this_property": ["r²SCAN+U single point, 48 runs (spin-polarised): from 16 s (18 atoms, 384 k-points) to 3.5 min (36 atoms, 192 k-points) on 16 vCPUs (AMD EPYC), summing to 1.7 h.", "phonopy, phonon spectrum and thermal properties from given force constants (18 atoms): 2 s on 4 vCPUs (AMD EPYC).", "phonopy, phonon density of states from given force constants (18 atoms): 2 s on 4 vCPUs (AMD EPYC).", "phonopy, phonon dispersion from given force constants (18 atoms): 1 s on 4 vCPUs (AMD EPYC).", "Together these used 28 vCPU-hours."]}}